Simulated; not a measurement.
{"formula": "Ag2GeTeO6", "space_group": "R3", "property": "relaxed structure and formation energy", "method": {"name": "r²SCAN", "program": "dft", "known_error": "On oxides and halides in our tests, it missed measured formation enthalpies by 0.07 eV per atom and volumes by 1% on average. Its competing phases and elements may have used one too. Put on one zero, their energies agreed within 0.13 meV per atom in nine of ten, but about one magnetic run in fifty ended in another state."}, "notes": ["A learned potential took the relaxation's first steps, and DFT finished it. No distortion of lower symmetry was looked for, except any that an order of spins or orbitals brings, so the crystal may be unstable against one.", "The values with spin–orbit coupling rest on a further run, with no atom moved. All the others leave it out.", "The hull is built from a list of measured and predicted phases of these elements, in the same method. Most of those were relaxed by a learned potential and then loosely by DFT, which in a few left the potential's cell as it was.", "In our tests the cohesive energies of 22 transition metals missed by 0.4 eV per atom on average, and a compound carries its elements' errors in proportion.", "A label such as Ag1 counts that element's sites, in the structure's order.", "r²SCAN puts Cu's and Ag's filled d levels too high, so such a compound's gap is typically 0.8 to 1.5 eV too narrow, and can close."], "structure": {"cell": {"a": 5.115, "c": 17.043}, "sites": [["Ag", "3a", 0, 0, 0], ["Ag", "3a", 0, 0, 0.2862], ["Ge", "3a", 0, 0, 0.4788], ["Te", "3a", 0, 0, 0.8062], ["O", "9b", 0.0096, 0.3891, 0.0786], ["O", "9b", 0.0504, 0.7169, 0.5388]], "relaxed_in": "r²SCAN", "before_relaxation": {"source": "a calculated one, made by putting other elements into a structure from the Materials Project or the Crystallography Open Database and relaxing it with the learned potential PET-OMat", "space_group": "R3", "cell": {"a": 5.206, "c": 17.212}, "sites": [["Ag", "3a", 0, 0, 0], ["Ag", "3a", 0, 0, 0.2824], ["Ge", "3a", 0, 0, 0.4765], ["Te", "3a", 0, 0, 0.8042], ["O", "9b", 0.0094, 0.3908, 0.0758], ["O", "9b", 0.0513, 0.7176, 0.5372]]}}, "values": {"formation_energy_eV_per_atom": -1.028, "energy_above_hull_meV_per_atom": 0, "cohesive_energy_eV_per_atom": 3.92, "band_gap_eV": 0.84, "gap_is_direct": false, "least_direct_gap_eV": 0.85, "density_g_per_cm3": 6.6, "volume_Å3_per_atom": 12.87, "magnetic_order": "none", "formation_energy_with_spin_orbit_eV_per_atom": -1.019, "band_gap_with_spin_orbit_eV": 0.8, "least_direct_gap_with_spin_orbit_eV": 0.82, "dimensions_of_bonding": 3, "is_polar": true, "nearest_neighbours_Å": {"Ge–O": 1.89, "Te–O": 1.93, "Ag–O": 2.38}, "neighbours": {"Ag1": "6 O (3 at 2.38 and 3 at 2.70 Å) and 3 Ag at 3.06 Å", "Ag2": "6 O (3 at 2.40 and 3 at 2.65 Å) and 3 Ag at 3.06 Å", "Ge": "6 O (3 at 1.89 and 3 at 1.92 Å) [GeO₆ octahedron, angles 80 to 99°]", "Te": "6 O (3 at 1.93 and 3 at 1.95 Å) [TeO₆ octahedron, angles 79 to 99°]", "O1": "1 Ge at 1.92 Å, 1 Te at 1.93 Å (Ge–O–Te 100°) and 2 Ag at 2.38 and 2.65 Å", "O2": "1 Ge at 1.89 Å, 1 Te at 1.95 Å (Ge–O–Te 101°) and 2 Ag at 2.40 and 2.70 Å"}, "shortest_distances_of_other_pairs_Å": {"Ag–Ge": 3.28}, "lowest_mixture_of_other_formulas": [{"formula": "Ag2TeO4", "space_group": "C2/c", "share_of_atoms": 0.7, "formation_energy_eV_per_atom": -0.679, "structure_is_from": "the Materials Project"}, {"formula": "GeO2", "space_group": "P4_2/mnm", "share_of_atoms": 0.3, "formation_energy_eV_per_atom": -1.818, "structure_is_from": "the Materials Project"}], "energy_above_that_mixture_meV_per_atom": -7}, "notes_on_the_results": {"notes": ["Through its 6 O, Ag1 shares a face with 1 Te, edges with 3 Ag, and corners with 6 Ge and 3 Te. Through its 6 O, Ag2 shares a face with 1 Ge, edges with 3 Ag, and corners with 3 Ge and 6 Te. Through its 6 O, Ge shares a face with 1 Ag, edges with 3 Te, and corners with 9 Ag. Through its 6 O, Te shares a face with 1 Ag, edges with 3 Ge, and corners with 9 Ag.", "The formation energy is relative to fcc Ag, diamond Ge, trigonal Te and O₂ molecules.", "Another structure of this formula, one built by analogy with a form of Tl₂GeTeO₆, in space group P-31c, lies 4 meV per atom below the crystal, which counts as a tie, and has nearly the same volume.", "No lower state came from starting with parallel or opposed spins.", "The band gap is indirect, from a point near k = (0.25, −0.08, 0.5) to Γ. The least direct gap lies at Γ. Here k is in the reciprocal axes of the conventional cell."]}, "run_times": {"relaxation_and_ground_state": ["The learned potential PET-MAD, first guess at the structure, which DFT may not use (10 atoms): 14 s on 4 vCPUs (AMD EPYC).", "r²SCAN single point, 6 runs (10 atoms): from 5 s (100 k-points, light settings) to 28 s (400 k-points) on 4 vCPUs, summing to 84 s.", "r²SCAN relaxation (10 atoms, 196 k-points, 6 steps): 15 s on 4 vCPUs (AMD EPYC 9R45).", "r²SCAN single point with band energies, 2 runs (10 atoms, 196 k-points): 19 s (bands at 23 k-points) and 33 s (bands at 174 k-points) on 4 vCPUs (Intel Xeon).", "r²SCAN+SOC single point with band energies (10 atoms, 100 k-points, bands at 8 k-points): 54 s on 4 vCPUs (Intel Xeon Platinum 8175M).", "Together these used 15 vCPU-minutes."]}}